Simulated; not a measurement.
{"formula": "Yb4Os6O19", "space_group": "I23", "property": "orbital make-up of the electronic states", "method": {"name": "r²SCAN, with Löwdin's projections of the states", "program": "our DFT code", "known_error": "In our tests on 61 crystals, our DFT code and VASP agreed within 0.05 eV on a centre and 1 point on a share nine times in ten, but another choice of orbitals often changes a share by 10 to 60% of itself, and typically moves a centre by 0.1 eV, or by 0.3 for an early metal's d and 0.7 for a metal's p."}, "notes": ["Our DFT code projects the states on free atoms' orbitals, made orthogonal by Löwdin's method, and our own script averages over energy, so counts and shares are approximate.", "A shell's centre is the mean energy of the middle 80% of its filled states, over all its element's atoms, and its marks are the means around their 10% and 90% points. Its count includes its share of the bonds, so a formally empty shell has one too.", "What a shell has below the lowest energy that is counted, as in the 2s bands of N, O and F, is left out, so its count can be short.", "Energies are from the Fermi level, and states are counted down to −12 eV. A shell may have gaps between its marks, so its centre is a mean and needn't be a level. Weight in a distant band can pull a mark far out, and the centre too.", "Densities of states are of both spins, and are converged to about 5%, except beside narrow peaks and in dips. Those at the Fermi level are averaged over about 0.1 eV, so beside a steep edge they take in its tail.", "The rest of the states lies in shells that aren't named, such as most elements' outer s, or in no orbital, as between the atoms. Most metals' empty p shells aren't projected on, so their neighbours' counts and shares take in part of that weight.", "The d shell of Yb is wide enough to take in part of the neighbours' states, so its weight in the filled states and at the Fermi level can be too high.", "These states are calculated without spin–orbit coupling, which would split Os 5d and Yb 4f.", "The remaining notes are on the crystal's structure and ground state.", "r²SCAN binds trivalent Yb too weakly, by about 0.6 eV for each Yb atom beyond its usual error, and divalent YbCl₂ by 0.4, in our tests against measurement. It also puts Yb's filled 4f levels too high, which narrows the gap of a compound of divalent Yb or closes it.", "The magnetic orders were compared without spin–orbit coupling, which is strong on Os, and can change which is lowest.", "r²SCAN can give a metal moments that are too large, or that the real one lacks, and can choose the wrong order."], "caution": "The crystal's structure or ground state is in some doubt; see the notes after the results.", "structure": {"cell": {"a": 8.915}, "sites": [["Yb", "8c", 0.1458, 0.1458, 0.1458], ["Os", "12e", 0.3633, 0.5, 0], ["O", "2a", 0, 0, 0], ["O", "12d", 0.3189, 0, 0], ["O", "24f", 0.0154, 0.3404, 0.2823]], "relaxed_in": "r²SCAN", "starting_structure": "a guess, made by putting other elements into another crystal's structure, and relaxing or resizing it with learned potentials"}, "values": {"filled_shells": {"Yb 5d": {"electrons_per_atom": 0.9, "centre_eV": -4.83, "lower_mark_eV": -7.7, "upper_mark_eV": -1.9}, "Yb 4f": {"electrons_per_atom": 13.3, "centre_eV": -1.5, "lower_mark_eV": -2.1, "upper_mark_eV": -0.8}, "Os 5d": {"electrons_per_atom": 5.5, "centre_eV": -4.85, "lower_mark_eV": -8.1, "upper_mark_eV": -0.5}, "O 2p": {"electrons_per_atom": 4.9, "centre_eV": -4.71, "lower_mark_eV": -7.8, "upper_mark_eV": -2.0}}, "states_at_the_fermi_level_per_eV_per_atom": 0.83, "mean_states_per_eV_per_atom_in_ranges_from_the_fermi_level": {"−1.5 to 0 eV": 0.74, "−0.3 to 0 eV": 0.51, "0 to 0.3 eV": 0.36, "0 to 1.5 eV": 0.39}, "shares_at_the_fermi_level_percent": {"Yb 4f": 74, "Os 5d": 12, "O 2p": 12, "Yb 5d": 1, "the rest": 1}, "states_at_the_fermi_level_per_eV_per_atom_of_its_element": {"Yb 5d": 0.051, "Yb 4f": 4.5, "Os 5d": 0.48, "O 2p": 0.15}}, "ground_state": {"method": "r²SCAN", "program": "our DFT code", "energy_above_hull_meV_per_atom": 27, "magnetic_order": "antiferromagnetic"}, "notes_on_the_results": {"notes": ["Within 1.5 eV of the Fermi level the density of states, per eV and atom and averaged over about 0.1 eV, is highest (2.45) at the lower end of that range. Unaveraged, it is under 0.002, as in a gap or a very light band, from about +0.08 to +0.57 eV.", "The remaining notes are on the crystal's structure and ground state.", "The ground state's Fermi level lies less than 0.1 eV below a gap of about 0.5 eV, with 6 holes between them for every 58 atoms.", "With an open 4f shell on Yb, the crystal may really have a gap: in our tests r²SCAN left none in NaYbS₂, to which HSE06 gave 2.2 eV."]}, "run_times": {"this_property": ["Our DFT code, r²SCAN single point with density of states (58 atoms, 4×4×4 k-mesh, 8×8×8 k-mesh for the density of states, spin-polarised): 41 min on 16 vCPUs (Intel Xeon)."]}}